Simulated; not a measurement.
{"formula": "MgUF5", "space_group": "C2/c", "property": "band gap", "method": {"name": "HSE06, without phonons or spin–orbit coupling", "program": "dft", "known_error": "We have no test on such magnets, and in our tests on four magnetic dioxides of actinides HSE06 missed the measured gap by 0.3 eV on average."}, "notes": ["The least direct gap is taken within one spin.", "Spin–orbit coupling, which is left out, splits a partly filled f shell, and may change this gap markedly.", "Coordinates of k are in the reciprocal axes of the conventional cell.", "The remaining notes are on the crystal's structure and ground state.", "The ground state's moments on uranium are the spins alone, without the orbital moments that spin–orbit coupling brings. The real moments on uranium, and their order, may be quite different, or they may vanish.", "r²SCAN+U can choose the wrong magnetic order, or give one to a crystal that really has none."], "caution": "The crystal's structure or ground state is in some doubt; see the notes after the results.", "structure": {"cell": {"a": 9.244, "b": 6.667, "c": 7.905, "beta": 115.04}, "sites": [["Mg", "4a", 0, 0, 0], ["U", "4e", 0, 0.4472, 0.25], ["F", "4e", 0, 0.0793, 0.25], ["F", "8f", -0.0004, 0.2976, 0.9663], ["F", "8f", 0.2317, 0.0018, 0.6152]], "relaxed_in": "r²SCAN+U (U = 1 eV on uranium)", "starting_structure": "a calculated one from the Alexandria database"}, "values": {"band_gap_eV": 2.55, "gap_type": "indirect, but nearly direct", "valence_top_at": "zone-boundary point k = (1, 0, 0)", "conduction_bottom_at": "Γ", "least_direct_gap_eV": 2.57, "least_direct_gap_at": "Γ", "band_gap_with_spin_orbit_eV": null, "sizes_of_the_largest_moments_within_atomic_spheres_μB": {"U": 2.43}}, "ground_state": {"method": "r²SCAN+U", "program": "dft", "energy_above_hull_meV_per_atom": 108, "band_gap_eV": 1.75, "band_gap_with_spin_orbit_eV": 1.52, "magnetic_order": "ferromagnetic", "kind_of_order_is_decided_in_this_method": false}, "notes_on_the_results": {"notes": ["Both edges belong to the majority spin.", "HSE06 with spin–orbit coupling isn't set up here for magnets. The change that the coupling makes in r²SCAN+U would leave a gap of 2.32 eV, but what it does to this partly filled shell there needn't hold in HSE06.", "The remaining notes are on the crystal's structure and ground state.", "The magnetic order is undecided, since the lowest states are too close to rank with confidence.", "The gap depends on the order: in r²SCAN+U and on the same k-points, another state, with opposed spins and no net moment, has a gap that is 0.08 eV wider."]}, "run_times": {"this_property": ["HSE06 single point with band energies, 2 runs (14 atoms, 45 k-points, bands at 5 k-points, spin-polarised): 5.2 to 11 min each on 16 vCPUs (Intel Xeon).", "PBEsol+U single point, 3 runs (14 atoms, 15 k-points, spin-polarised): 10 to 74 s each on 4 vCPUs (Intel Xeon), summing to 2.4 min.", "PBEsol+U search for the lowest filling of the orbitals (14 atoms, 15 k-points, spin-polarised, light settings): 63 s on 4 vCPUs (Intel Xeon).", "Together these used 4.6 vCPU-hours."]}}